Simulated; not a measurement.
{"formula": "CsCd4As3", "space_group": "P4/mmm", "property": "electronic permittivity and Born charges", "method": {"name": "HSE06 perturbation theory, with the ions held, on the structure from r²SCAN+rVV10", "program": "dft", "known_error": "In our tests of HSE06 on 19 crystals without moments, the electronic permittivity was typically 2% from the measured one, and at worst 35% too low."}, "notes": ["The structure's stability wasn't tested in HSE06."], "caution": "Some of these results are doubtful; see the notes after them.", "values": {"electronic_permittivity": null, "refractive_index": null, "principal_refractive_indices": null, "birefringence": null, "reflectance_below_the_gap": null, "electronic_polarisability_Å3_per_formula_unit": null, "electronic_permittivity_tensor": null, "born_charges_e": null}, "structure": {"cell": {"a": 4.498, "c": 10.788}, "sites": [["Cs", "1a", 0, 0, 0], ["Cd", "4i", 0, 0.5, 0.3365], ["As", "1b", 0, 0, 0.5], ["As", "2h", 0.5, 0.5, 0.1981]], "relaxed_in": "r²SCAN+rVV10", "starting_structure": "a measured one from the Crystallography Open Database"}, "ground_state": {"method": "r²SCAN+rVV10", "program": "dft", "energy_above_hull_meV_per_atom": 0, "magnetic_order": "none"}, "notes_on_the_results": {"notes": ["Those differ slightly, which adds to the error of any difference between the runs, and can by itself fail a check.", "The numbers that follow are only as calculated, and are too unsure to count as results. The response to a field didn't converge with the k-points of our usual mesh, and no finer one was run.", "Electronic permittivity ε∞, with the ions held: 10.66 in the plane of a and b and 7.42 along c, with a mean of 9.58. Well below the gap and above the vibrations, the mean gives a refractive index of 3.096, and the birefringence is 0.541, with the lower index for a field along c.", "Born charges in e, as means over directions: Cs +1.72 (principal values +1.36, +1.36 and +2.44), Cd +1.98 (principal values +1.01, +2.30 and +2.62), As1 −3.87 (principal values −4.55, −4.55 and −2.50), As2 −2.88 (principal values −3.33, −3.33 and −2.00).", "Where the gap without exact exchange is narrow or closed, as it is here, HSE06's electronic permittivity can be far off.", "The remaining notes are on the crystal's structure and ground state.", "An estimate puts this formula's other structure higher. It rests on a stored DFT result in the DFT code's r²SCAN, shifted by a fit to the scale of the DFT code's r²SCAN+rVV10. Only the shift depends on a structure that a learned potential relaxed.", "At its size, the gap in r²SCAN+rVV10 is typically 20 to 40% too narrow, by our tests, and can be under half the real one."]}, "run_times": {"this_property": ["HSE06 single point (8 atoms, 36 k-points): 12 s on 16 vCPUs (AMD EPYC).", "HSE06 DFPT permittivity and Born charges with their ground state (8 atoms, 36 k-points): 7.0 min on 16 vCPUs (AMD EPYC).", "r²SCAN DFPT permittivity and Born charges with their ground state (8 atoms, 36 k-points): 1.9 min on 4 vCPUs (AMD EPYC).", "r²SCAN DFPT permittivity and Born charges with their ground state (8 atoms, 196 k-points, 768-point k-mesh for the density and further k-points of its own for the field's response): 40 s on 16 vCPUs (AMD EPYC).", "Together these used 2.2 vCPU-hours."]}}